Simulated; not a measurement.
{"material": "TiNi₃ on ZnO(000-1)", "family": "contacts to zinc oxide and gallium oxide", "design": {"semiconductor": "ZnO", "face": "(000-1)", "contact": "TiNi3"}, "name": "TiNi₃ on ZnO(000-1)", "semiconductor": "ZnO", "semiconductor_face": "(000-1)", "contact": "TiNi3", "contact_structure": "relaxed from COD 1010452", "contact_space_group": "P6_3/mmc", "spin": "none, so any magnetic order is left out", "terminating_element": null, "segregated_element": null, "method": "Periodic cells of alternating semiconductor and contact, each with two interfaces and its own orientation of the contact, which takes the strain. The learned potential PET-MAD chose each cell's endings and arrangement. Our DFT code then relaxed all but the semiconductor's middle in r²SCAN (PAW, 480 eV). A barrier joins r²SCAN's Fermi level to the bulk's HSE06 band edges through the electrostatic potential in that middle, with spin–orbit coupling in the valence edge. It is the named face's, and the interface energy is the mean of that face's and the opposite one's. The interface energy is against the bulk semiconductor and the strained contact, whose strain energy is the learned potential's, at the chemical potentials given, which are in the middle of any range that is left free, and against the pure element for any added atoms. That with no reservoir has each cell at the potentials that favour it least, of those that the two crystals allow. A relaxation has settled once its forces are under 0.12 eV/Å and the next step promises under 0.03 eV, or once they are under 0.35 eV/Å and two steps have gained under 0.03 eV.", "check_against_measurements": {"summary": "This method failed its comparison with measurements on such contacts. Against published electron barriers of 28 contacts on ZnO and β-Ga₂O₃, it was 0.57 eV off (root mean square), and 0.28 eV too low on average. The difference between two contacts was 0.75 eV off, which is worse than the 0.25 eV of predicting none, as it makes barriers vary with the metal far more than measured ones do. Compounds and interface energies are unchecked. That comparison came before the search was made to favour stoichiometric faces, and a rerun of most of its cases was still worse than predicting none. The calculated gaps of ZnO and β-Ga₂O₃ are only 2.50 and 4.19 eV, against a measured 3.35 (as quoted in Allen's thesis, University of Canterbury, 2008) and 4.88 (as quoted by Mock et al., Physical Review B 96, 245205, 2017), so hole barriers are probably too low. So these values are this method's, and aren't known to be a real contact's.", "properties": {}}, "notes": ["on this polar face the barrier is rough, as the potential's slope in the semiconductor's middle is followed in a straight line to the face", "every interface is clean and at 0 K; the search lets the outer 3 to 4 Å of each crystal mix, which for a reactive metal can take up most or all of the contact, as that may be only 11 Å thick", "the search is short and can miss the lowest arrangement, and the barriers have no image lowering or band bending", "the k-mesh is shifted to leave out the zone's centre, so states at a band's very edge aren't sampled; a negative barrier means that the Fermi level lies in the band, and its size is rough", "VASP supplied the band edges' small steps from the k-mesh to the true extrema, and the spin–orbit shift", "in choosing the cells, any more or less O than a stoichiometric face has was priced at whichever end of the semiconductor's range of chemical potentials favours it least", "the search could add or remove outer atoms, so the element that meets the contact needn't be the one that usually ends this face"], "caution": "Some of these results are doubtful; see the notes after them.", "electron_barrier_eV": 0.15, "hole_barrier_eV": 2.35, "hse06_band_gap_eV": 2.5, "interface_energy_J_per_m2": 1.43, "interface_energy_with_no_reservoir_J_per_m2": 1.9, "values_are": "means over the cells", "cells_without_a_result": 0, "barrier_standard_error_eV": 0.27, "barrier_standard_error_is": "from the 0.27 eV by which such a contact's cells usually scatter", "chemical_potentials_against_the_elements_eV": {"Zn": -1.64, "O": -1.64, "Ti": -0.94, "Ni": -0.31}, "cells": [{"contact_face": "(0001)", "contact_strains_percent": [-2.1, -2.1], "area_angstrom2": 63.6, "formula": "Ni63O63Ti25Zn63", "electron_barrier_eV": 0.15, "hole_barrier_eV": 2.35, "interface_energy_J_per_m2": 1.43, "rough_electron_barrier_at_the_opposite_face_eV": -0.07, "depth_of_the_deepest_atom_whose_bonding_differs_from_the_bulks_angstrom": 5.3, "k_mesh": [4, 4, 1], "largest_force_eV_per_angstrom": 0.069, "relaxation_settled": true, "thickest_mixed_layer_angstrom": 2.2, "contact_atoms": 88, "contact_atoms_over_3.6_angstrom_from_the_semiconductors": 60, "structure_from_the_learned_potential": {"lattice_angstrom": [[6.478, 5.61, 0.0], [-8.097, 2.805, 0.0], [0.26, 0.228, 40.296]], "species": ["Ti", "Ti", "Ti", "Ni", "Ni", "Ni", "Ni", "Ni", "Ni", "Ni", "Ni", "Ni", "Ni", "Ni", "Ni", "Ni", "Ni", "Ni", "Ni", "Ni", "Ni", "Ti", "Ti", "Ti", "Zn", "Zn", "Zn", "Zn", "Zn", "Zn", "O", "O", "O", "Zn", "O", "O", "O", "Ti", "O", "Ti", "Zn", "O", "Zn", "O", "Zn", "O", "Zn", "O", "O", "O", "O", "Zn", "Zn", "Zn", "Zn", "Zn", "Zn", "Zn", "Zn", "Zn", "Zn", "O", "O", "O", "O", "O", "O", "O", "Zn", "Zn", "Zn", "Zn", "Zn", "Zn", "Zn", "O", "O", "O", "O", "O", "O", "O", "Zn", "Zn", "Zn", "Zn", "Zn", "Zn", "Zn", "O", "O", "O", "O", "O", "O", "O", "Zn", "Zn", "Zn", "Zn", "Zn", "Zn", "Zn", "O", "O", "O", "O", "O", "O", "O", "Zn", "Zn", "Zn", "Zn", "Zn", "Zn", "Zn", "O", "O", "O", "O", "O", "O", "O", "Zn", "Zn", "Zn", "Zn", "Zn", "Zn", "Zn", "O", "O", "O", "O", "O", "O", "O", "Zn", "Zn", "Zn", "Zn", "Zn", "O", "O", "O", "O", "O", "O", "O", "Ti", "Ti", "Zn", "Zn", "Ti", "Ti", "Ti", "Ni", "Ni", "Ni", "Ni", "Ni", "Ni", "Ni", "Ni", "Ni", "Ni", "Ni", "Ni", "Ni", "Ni", "Ni", "Ni", "Ni", "Ni", "Ti", "Ti", "Ti", "Ni", "Ni", "Ni", "Ni", "Ni", "Ni", "Ni", "Ni", "Ni", "Ti", "Ti", "Ti", "Ti", "Ti", "Ti", "Ni", "Ni", "Ni", "Ni", "Ni", "Ni", "Ni", "Ni", "Ni", "Ni", "Ni", "Ni", "Ni", "Ni", "Ni", "Ni", "Ni", "Ni", "Ti", "Ti", "Ti"], "cartesian_positions_angstrom": [[-0.366, 3.525, -16.202], [-5.19, 2.57, -16.175], [4.498, 4.437, -16.121], [1.274, 1.646, -16.121], [-1.196, 1.15, -16.123], [0.432, 5.881, -16.095], [-2.774, 3.012, -16.05], [2.895, 6.322, -16.05], [-1.957, 5.388, -16.035], [-1.183, 7.695, -16.08], [2.093, 3.961, -16.055], [-4.418, 4.892, -16.025], [-0.167, 2.103, -14.24], [-6.561, 2.995, -14.175], [0.693, 4.519, -14.162], [-3.319, 5.814, -14.058], [-1.785, 3.97, -14.047], [1.51, 6.772, -14.037], [-4.104, 3.431, -13.971], [3.141, 5.026, -13.987], [5.53, 5.415, -14.0], [2.328, 2.597, -13.841], [-0.99, 6.381, -13.48], [-2.675, 1.406, -12.398], [0.533, 1.117, -12.313], [-0.392, 3.428, -12.328], [-3.091, 4.313, -11.976], [4.05, 3.975, -12.027], [1.706, 5.262, -12.038], [-5.259, 2.533, -12.0], [-1.062, 6.553, -11.441], [-1.185, 1.162, -11.088], [2.479, 6.834, -10.9], [2.166, 2.631, -10.941], [-6.527, 3.258, -10.64], [0.523, 4.156, -10.758], [-2.366, 4.267, -10.08], [6.134, 5.304, -10.358], [4.688, 4.253, -10.159], [-0.817, 5.214, -10.179], [1.988, 6.674, -8.876], [2.184, 2.746, -9.01], [-6.135, 3.638, -8.651], [0.053, 5.994, -8.772], [3.722, 3.826, -8.452], [6.477, 5.752, -8.54], [-2.947, 3.892, -8.209], [-2.941, 5.728, -7.476], [-4.589, 2.809, -7.845], [3.306, 5.657, -7.748], [-1.328, 2.93, -7.569], [0.698, 3.401, -7.749], [-1.57, 1.083, -7.848], [-1.177, 6.818, -7.405], [-4.885, 2.776, -5.746], [-3.305, 5.568, -5.527], [-1.599, 2.856, -5.528], [0.001, 5.661, -5.463], [0.089, -0.053, -5.417], [1.597, 2.874, -5.619], [3.204, 5.585, -5.658], [-6.424, 3.78, -4.953], [3.225, 3.765, -4.928], [-3.282, 3.687, -4.981], [-1.7, 6.482, -4.819], [-1.586, 0.913, -5.065], [-0.041, 3.812, -4.854], [1.655, 6.567, -4.967], [-6.478, 3.74, -2.929], [3.239, 3.74, -2.929], [-3.239, 3.74, -2.929], [-1.619, 6.545, -2.929], [-1.619, 0.935, -2.929], [0.0, 3.74, -2.929], [1.619, 6.545, -2.929], [-4.858, 2.805, -2.296], [-3.239, 5.61, -2.296], [-1.619, 2.805, -2.296], [0.0, 5.61, -2.296], [0.0, 0.0, -2.296], [1.619, 2.805, -2.296], [3.239, 5.61, -2.296], [-4.858, 2.805, -0.316], [-3.239, 5.61, -0.316], [-1.619, 2.805, -0.316], [0.0, 5.61, -0.316], [0.0, 0.0, -0.316], [1.619, 2.805, -0.316], [3.239, 5.61, -0.316], [-6.478, 3.74, 0.316], [3.239, 3.74, 0.316], [-3.239, 3.74, 0.316], [-1.619, 6.545, 0.316], [-1.619, 0.935, 0.316], [0.0, 3.74, 0.316], [1.619, 6.545, 0.316], [-6.478, 3.74, 2.296], [3.239, 3.74, 2.296], [-3.239, 3.74, 2.296], [-1.619, 6.545, 2.296], [-1.619, 0.935, 2.296], [0.0, 3.74, 2.296], [1.619, 6.545, 2.296], [-4.858, 2.805, 2.929], [-3.239, 5.61, 2.929], [-1.619, 2.805, 2.929], [0.0, 5.61, 2.929], [0.0, 0.0, 2.929], [1.619, 2.805, 2.929], [3.239, 5.61, 2.929], [-4.862, 2.806, 4.893], [-3.244, 5.583, 4.897], [-1.599, 2.806, 4.908], [-0.001, 5.578, 4.9], [-0.002, 0.015, 4.904], [1.599, 2.82, 4.894], [3.24, 5.606, 4.907], [-6.477, 3.762, 5.532], [3.236, 3.724, 5.541], [-3.233, 3.721, 5.526], [-1.621, 6.542, 5.501], [-1.627, 0.934, 5.547], [0.009, 3.737, 5.626], [1.606, 6.538, 5.515], [-1.623, 6.552, 7.436], [1.577, 6.642, 7.466], [3.23, 3.671, 7.483], [-6.376, 3.779, 7.486], [-3.233, 3.586, 7.5], [-1.649, 1.018, 7.521], [-0.034, 3.694, 7.621], [0.019, 0.033, 8.025], [3.194, 5.579, 8.038], [-3.208, 5.544, 8.07], [-4.873, 2.815, 8.175], [-1.623, 2.804, 8.244], [-0.014, 5.64, 8.182], [1.642, 2.808, 8.351], [2.884, 5.485, 9.875], [0.208, 0.231, 9.869], [-3.059, 5.182, 9.9], [-0.134, 5.82, 10.073], [1.852, 2.803, 10.298], [-1.706, 6.713, 10.622], [3.621, 3.662, 10.67], [-1.594, 0.63, 10.72], [1.18, 4.706, 10.913], [2.316, 6.946, 11.124], [-6.788, 3.916, 11.184], [-2.849, 3.98, 11.381], [-2.479, 2.087, 11.605], [4.915, 4.568, 11.691], [-5.163, 2.931, 11.944], [-0.098, 3.728, 12.052], [1.898, 5.683, 12.819], [0.61, 1.018, 13.172], [-2.816, 4.606, 13.362], [4.433, 6.067, 13.694], [3.664, 3.754, 13.784], [-1.97, 7.029, 13.789], [-1.199, 2.709, 13.783], [0.429, 7.428, 13.863], [-0.376, 5.182, 13.882], [-3.613, 2.272, 13.863], [1.309, 3.288, 13.909], [-5.204, 4.223, 13.942], [-0.888, 1.376, 15.768], [-2.521, 3.293, 15.783], [-0.914, 7.969, 15.822], [3.13, 6.511, 15.816], [-1.744, 5.602, 15.832], [0.735, 6.062, 15.85], [-4.119, 5.148, 15.85], [2.341, 4.226, 15.855], [1.501, 1.855, 15.861], [4.763, 4.663, 15.888], [-0.102, 3.737, 15.949], [-4.966, 2.796, 15.977], [1.809, 6.952, 17.964], [-3.053, 6.028, 17.954], [0.176, 2.279, 17.95], [1.024, 4.703, 17.963], [-3.827, 3.771, 17.955], [5.876, 5.638, 17.936], [3.37, 5.155, 17.953], [-1.498, 4.219, 17.952], [-6.358, 3.285, 17.966], [-0.633, 6.541, 17.868], [2.604, 2.807, 17.886], [-2.255, 1.854, 17.842], [-4.954, 2.8, 20.029], [4.762, 4.666, 20.028], [-0.097, 3.734, 20.024], [-0.91, 7.939, 20.023], [2.338, 4.205, 20.035], [-2.525, 3.265, 20.021], [0.715, 6.073, 20.031], [-4.14, 5.136, 20.035], [-0.91, 1.395, 20.012], [3.145, 6.54, 20.023], [-1.716, 5.602, 20.03], [1.523, 1.866, 20.029], [-1.944, 6.984, 22.114], [1.311, 3.258, 22.094], [-3.551, 2.313, 22.099], [0.4, 7.448, 22.095], [3.652, 3.696, 22.122], [-1.215, 2.762, 22.084], [-0.376, 5.196, 22.096], [-5.226, 4.256, 22.1], [4.476, 6.11, 22.095], [2.069, 5.62, 22.182], [-2.784, 4.657, 22.192], [0.43, 0.923, 22.155]]}, "structure_relaxed_in_r2scan": {"lattice_angstrom": [[6.478, 5.61, 0.0], [-8.097, 2.805, 0.0], [0.279, 0.252, 40.275]], "species": ["Ti", "Ti", "Ti", "Ni", "Ni", "Ni", "Ni", "Ni", "Ni", "Ni", "Ni", "Ni", "Ni", "Ni", "Ni", "Ni", "Ni", "Ni", "Ni", "Ni", "Ni", "Ti", "Ti", "Ti", "Zn", "Zn", "Zn", "Zn", "Zn", "Zn", "O", "O", "O", "Zn", "O", "O", "O", "Ti", "O", "Ti", "Zn", "O", "Zn", "O", "Zn", "O", "Zn", "O", "O", "O", "O", "Zn", "Zn", "Zn", "Zn", "Zn", "Zn", "Zn", "Zn", "Zn", "Zn", "O", "O", "O", "O", "O", "O", "O", "Zn", "Zn", "Zn", "Zn", "Zn", "Zn", "Zn", "O", "O", "O", "O", "O", "O", "O", "Zn", "Zn", "Zn", "Zn", "Zn", "Zn", "Zn", "O", "O", "O", "O", "O", "O", "O", "Zn", "Zn", "Zn", "Zn", "Zn", "Zn", "Zn", "O", "O", "O", "O", "O", "O", "O", "Zn", "Zn", "Zn", "Zn", "Zn", "Zn", "Zn", "O", "O", "O", "O", "O", "O", "O", "Zn", "Zn", "Zn", "Zn", "Zn", "Zn", "Zn", "O", "O", "O", "O", "O", "O", "O", "Zn", "Zn", "Zn", "Zn", "Zn", "O", "O", "O", "O", "O", "O", "O", "Ti", "Ti", "Zn", "Zn", "Ti", "Ti", "Ti", "Ni", "Ni", "Ni", "Ni", "Ni", "Ni", "Ni", "Ni", "Ni", "Ni", "Ni", "Ni", "Ni", "Ni", "Ni", "Ni", "Ni", "Ni", "Ti", "Ti", "Ti", "Ni", "Ni", "Ni", "Ni", "Ni", "Ni", "Ni", "Ni", "Ni", "Ti", "Ti", "Ti", "Ti", "Ti", "Ti", "Ni", "Ni", "Ni", "Ni", "Ni", "Ni", "Ni", "Ni", "Ni", "Ni", "Ni", "Ni", "Ni", "Ni", "Ni", "Ni", "Ni", "Ni", "Ti", "Ti", "Ti"], "cartesian_positions_angstrom": [[-0.391, 3.503, -16.194], [-5.232, 2.531, -16.16], [4.474, 4.411, -16.112], [1.261, 1.628, -16.125], [-1.233, 1.122, -16.096], [0.393, 5.86, -16.092], [-2.8, 2.98, -16.047], [2.867, 6.3, -16.043], [-1.976, 5.361, -16.015], [-1.229, 7.666, -16.042], [2.069, 3.93, -16.045], [-4.451, 4.858, -16.021], [-0.172, 2.07, -14.241], [-6.569, 2.981, -14.164], [0.673, 4.5, -14.156], [-3.332, 5.775, -14.058], [-1.806, 3.934, -14.039], [1.477, 6.743, -14.021], [-4.111, 3.396, -13.98], [3.122, 5.016, -13.991], [5.51, 5.401, -13.931], [2.314, 2.588, -13.801], [-1.0, 6.372, -13.417], [-2.678, 1.378, -12.366], [0.51, 1.088, -12.315], [-0.398, 3.402, -12.325], [-3.122, 4.303, -11.99], [4.055, 3.981, -12.048], [1.687, 5.226, -12.04], [-5.268, 2.497, -12.002], [-1.05, 6.514, -11.41], [-1.255, 1.221, -11.002], [2.45, 6.778, -10.885], [2.168, 2.594, -10.955], [-6.533, 3.27, -10.662], [0.476, 4.136, -10.744], [-2.418, 4.256, -10.096], [6.079, 5.305, -10.414], [4.65, 4.238, -10.173], [-0.852, 5.182, -10.13], [1.958, 6.645, -8.845], [2.17, 2.735, -9.032], [-6.18, 3.632, -8.641], [0.035, 5.89, -8.688], [3.68, 3.825, -8.444], [6.451, 5.712, -8.621], [-2.984, 3.875, -8.22], [-2.97, 5.714, -7.496], [-4.614, 2.79, -7.849], [3.309, 5.663, -7.734], [-1.348, 2.918, -7.583], [0.684, 3.397, -7.763], [-1.552, 1.068, -7.885], [-1.241, 6.834, -7.439], [-4.878, 2.794, -5.742], [-3.29, 5.582, -5.531], [-1.577, 2.856, -5.536], [-0.002, 5.686, -5.426], [0.113, -0.043, -5.494], [1.609, 2.863, -5.613], [3.227, 5.593, -5.648], [-6.409, 3.79, -4.922], [3.23, 3.77, -4.92], [-3.266, 3.689, -4.976], [-1.696, 6.485, -4.812], [-1.574, 0.923, -5.023], [-0.024, 3.822, -4.856], [1.663, 6.573, -4.962], [-6.478, 3.74, -2.929], [3.239, 3.74, -2.929], [-3.239, 3.74, -2.929], [-1.619, 6.545, -2.929], [-1.619, 0.935, -2.929], [0.0, 3.74, -2.929], [1.619, 6.545, -2.929], [-4.858, 2.805, -2.296], [-3.239, 5.61, -2.296], [-1.619, 2.805, -2.296], [0.0, 5.61, -2.296], [0.0, 0.0, -2.296], [1.619, 2.805, -2.296], [3.239, 5.61, -2.296], [-4.858, 2.805, -0.316], [-3.239, 5.61, -0.316], [-1.619, 2.805, -0.316], [0.0, 5.61, -0.316], [0.0, 0.0, -0.316], [1.619, 2.805, -0.316], [3.239, 5.61, -0.316], [-6.478, 3.74, 0.316], [3.239, 3.74, 0.316], [-3.239, 3.74, 0.316], [-1.619, 6.545, 0.316], [-1.619, 0.935, 0.316], [0.0, 3.74, 0.316], [1.619, 6.545, 0.316], [-6.478, 3.74, 2.296], [3.239, 3.74, 2.296], [-3.239, 3.74, 2.296], [-1.619, 6.545, 2.296], [-1.619, 0.935, 2.296], [0.0, 3.74, 2.296], [1.619, 6.545, 2.296], [-4.858, 2.805, 2.929], [-3.239, 5.61, 2.929], [-1.619, 2.805, 2.929], [0.0, 5.61, 2.929], [0.0, 0.0, 2.929], [1.619, 2.805, 2.929], [3.239, 5.61, 2.929], [-4.854, 2.811, 4.899], [-3.233, 5.587, 4.903], [-1.589, 2.808, 4.916], [0.001, 5.586, 4.904], [0.006, 0.015, 4.908], [1.61, 2.821, 4.897], [3.246, 5.603, 4.91], [-6.471, 3.763, 5.525], [3.245, 3.723, 5.541], [-3.224, 3.723, 5.514], [-1.615, 6.548, 5.511], [-1.62, 0.933, 5.533], [0.021, 3.741, 5.61], [1.614, 6.54, 5.499], [-1.619, 6.563, 7.462], [1.596, 6.63, 7.462], [3.248, 3.667, 7.497], [-6.382, 3.781, 7.496], [-3.215, 3.595, 7.507], [-1.637, 1.017, 7.518], [-0.004, 3.709, 7.622], [0.025, 0.046, 8.037], [3.206, 5.579, 8.031], [-3.197, 5.535, 8.07], [-4.863, 2.812, 8.137], [-1.596, 2.81, 8.201], [0.004, 5.65, 8.166], [1.654, 2.803, 8.336], [2.967, 5.478, 9.892], [0.152, 0.252, 9.905], [-3.032, 5.232, 9.929], [-0.078, 5.882, 10.068], [1.877, 2.804, 10.303], [-1.704, 6.73, 10.554], [3.629, 3.67, 10.646], [-1.658, 0.644, 10.719], [1.113, 4.64, 10.904], [2.247, 6.902, 11.108], [-6.81, 3.948, 11.2], [-2.81, 3.968, 11.376], [-2.519, 2.089, 11.658], [4.93, 4.565, 11.76], [-5.253, 2.874, 11.938], [-0.167, 3.766, 12.06], [1.869, 5.69, 12.798], [0.563, 0.991, 13.249], [-2.805, 4.621, 13.382], [4.421, 6.078, 13.713], [3.654, 3.752, 13.777], [-1.963, 7.027, 13.786], [-1.206, 2.703, 13.787], [0.423, 7.418, 13.888], [-0.383, 5.191, 13.903], [-3.634, 2.27, 13.838], [1.278, 3.299, 13.909], [-5.214, 4.208, 13.928], [-0.899, 1.375, 15.776], [-2.541, 3.302, 15.778], [-0.932, 7.971, 15.837], [3.117, 6.518, 15.82], [-1.763, 5.601, 15.845], [0.732, 6.058, 15.877], [-4.132, 5.147, 15.834], [2.331, 4.231, 15.842], [1.48, 1.844, 15.849], [4.752, 4.664, 15.88], [-0.115, 3.742, 15.944], [-4.98, 2.799, 15.969], [1.795, 6.962, 17.97], [-3.069, 6.035, 17.95], [0.163, 2.282, 17.947], [1.007, 4.695, 17.968], [-3.845, 3.767, 17.947], [5.859, 5.633, 17.936], [3.36, 5.151, 17.949], [-1.508, 4.213, 17.946], [-6.363, 3.283, 17.963], [-0.643, 6.538, 17.882], [2.59, 2.806, 17.883], [-2.268, 1.852, 17.85], [-4.966, 2.804, 20.026], [4.752, 4.665, 20.025], [-0.107, 3.734, 20.018], [-0.924, 7.94, 20.025], [2.328, 4.206, 20.032], [-2.536, 3.266, 20.019], [0.703, 6.075, 20.03], [-4.153, 5.137, 20.028], [-0.923, 1.395, 20.012], [3.135, 6.54, 20.021], [-1.728, 5.601, 20.026], [1.511, 1.868, 20.023], [-1.958, 6.984, 22.113], [1.293, 3.261, 22.086], [-3.567, 2.315, 22.091], [0.39, 7.458, 22.092], [3.643, 3.697, 22.12], [-1.222, 2.765, 22.077], [-0.388, 5.193, 22.084], [-5.237, 4.248, 22.09], [4.467, 6.105, 22.09], [2.058, 5.622, 22.169], [-2.797, 4.658, 22.183], [0.416, 0.927, 22.151]]}}], "notes_on_the_results": {"notes": ["at electron barriers under 0.37 eV the Fermi level is inside r²SCAN's own conduction band, whose electrons may hold the barrier up", "in its cell the two crystals have mixed, so the interface isn't abrupt: the barrier there is that of the mixed layer found, and not of the contact's own crystal and face, and the interface energy includes the heat of that reaction, as far as this thin cell and short search let it go", "the search could add or remove atoms at the chemical potentials given, as if from a reservoir, and the interface energy includes what that gained; had the two crystals been their only source, with pure elements left over, the same cells would give 1.90 J/m², or less if those elements reacted in turn"]}, "run_times": ["structure search with the learned potential PET-MAD (214 atoms): 914 s on 16 vCPUs (Intel Xeon).", "r²SCAN relaxation in our DFT code (214 atoms): 1,728 s on 16 vCPUs (Intel Xeon).", "r²SCAN single point in our DFT code (214 atoms): 1,479 s on 60 vCPUs (Intel Xeon)."]}